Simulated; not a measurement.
{"formula": "SrBiGaO5", "space_group": "C2/c", "property": "Seebeck coefficient against doping and temperature", "of": {"carriers": "holes"}, "method": {"name": "Boltzmann equation at a constant relaxation time, on r²SCAN's bands with spin–orbit coupling", "program": "The DFT code and BoltzTraP2 26.3.1", "known_error": "In our only tests with gaps over 1 eV in r²SCAN, on three oxides and TiCoSb, whose gaps reach 2.2 eV, it fell short of all 14 measured coefficients, typically by a third."}, "notes": ["BoltzTraP2 interpolated the bands from 224 k-points that symmetry leaves distinct, and misses further points near the edges by about 1 meV.", "Each mass is that of one parabolic band with as many holes and the same conductivity or Seebeck coefficient.", "The values without an axis are for grains of all orientations side by side. In so low a symmetry the axes are the conductivity's principal ones, which are found anew at each doping and temperature.", "While one sign of carrier conducts, the coefficient depends on how the relaxation time changes with energy, and not on its length. The second set of values has scattering in proportion to the density of states, which in doped crystals missed measurements by more, nearly always falling short, and sometimes had the wrong sign.", "Doping only moves the Fermi level in the static crystal's bands, which is crude at 10²¹ per cm³. Phonon drag and polarons are left out, and whether the crystal can be so doped or so heated isn't calculated.", "The remaining notes are on the crystal's structure and ground state.", "The gap in r²SCAN is typically 20 to 30% too narrow, by our tests."], "caution": "Some of these results are doubtful; see the notes after them.", "structure": {"cell": {"a": 7.015, "b": 9.51, "c": 7.6, "beta": 114.2}, "sites": [["Sr", "4e", 0, 0.3388, 0.25], ["Bi", "4a", 0, 0, 0], ["Ga", "4e", 0, 0.6887, 0.25], ["O", "4e", 0, 0.083, 0.25], ["O", "8f", 0.1067, 0.2041, 0.6089], ["O", "8f", 0.1869, 0.4383, 0.9207]], "relaxed_in": "r²SCAN", "starting_structure": "a calculated one from the Alexandria database"}, "values": {"net_doping_per_cm3": [1e+18, 1e+19, 1e+20, 1e+21], "seebeck_coefficient_microvolt_per_K": {"300 K": [733, 535, 336, 137], "600 K": [781, 582, 384, 184], "900 K": [814, 618, 419, 221]}, "seebeck_coefficient_with_scattering_by_density_of_states_microvolt_per_K": {"300 K": [720, 522, 324, 130], "600 K": [764, 566, 367, 165], "900 K": [709, 593, 395, 194]}, "seebeck_coefficient_by_axis_microvolt_per_K": {"best conducting": {"300 K": [733, 534, 335, 135], "600 K": [774, 576, 377, 176], "900 K": [805, 607, 409, 209]}, "second": {"300 K": [735, 537, 339, 143], "600 K": [792, 593, 395, 197], "900 K": [827, 631, 432, 235]}, "third": {"300 K": [734, 536, 337, 137], "600 K": [786, 588, 390, 191], "900 K": [828, 634, 436, 240]}}, "conductivity_over_relaxation_time_1e18_per_ohm_m_s": {"300 K": [0.008, 0.08, 0.79, 7.4], "600 K": [0.006, 0.06, 0.6, 5.5], "900 K": [0.0043, 0.043, 0.43, 3.9]}, "conductivity_over_relaxation_time_by_axis_1e18_per_ohm_m_s": {"best conducting": {"300 K": [0.015, 0.15, 1.4, 13], "600 K": [0.011, 0.11, 1.1, 9.6], "900 K": [0.0073, 0.073, 0.73, 6.6]}, "second": {"300 K": [0.0064, 0.064, 0.63, 5.9], "600 K": [0.0051, 0.051, 0.5, 4.7], "900 K": [0.0038, 0.038, 0.38, 3.6]}, "third": {"300 K": [0.0029, 0.029, 0.29, 2.7], "600 K": [0.0022, 0.022, 0.22, 2.1], "900 K": [0.0017, 0.017, 0.17, 1.6]}}, "undoped_seebeck_coefficient_microvolt_per_K": {"900 K": -797}, "undoped_seebeck_coefficient_with_scattering_by_density_of_states_microvolt_per_K": {"900 K": -880}, "undoped_seebeck_coefficient_by_axis_microvolt_per_K": {"best conducting": {"900 K": -731}, "second": {"900 K": -884}, "third": {"900 K": -776}}, "undoped_conductivity_over_relaxation_time_1e18_per_ohm_m_s": {"900 K": 0.00048}, "undoped_conductivity_over_relaxation_time_by_axis_1e18_per_ohm_m_s": {"best conducting": {"900 K": 0.00051}, "second": {"900 K": 0.00049}, "third": {"900 K": 0.00045}}, "undoped_carriers_of_each_sign_per_cm3": {"900 K": 7300000000000000.0}, "fermi_level_below_the_valence_band_top_eV": {"300 K": [-0.17, -0.11, -0.05, 0.03], "600 K": [-0.38, -0.26, -0.14, -0.01], "900 K": [-0.61, -0.44, -0.26, -0.07]}, "conductivity_mass_in_electron_masses": {"300 K": [3.5, 3.5, 3.6, 3.8], "600 K": [4.7, 4.7, 4.7, 5.1], "900 K": [6.6, 6.6, 6.6, 7.2]}, "seebeck_mass_in_electron_masses": {"300 K": [6.4, 6.4, 6.3, 5.4], "600 K": [4.6, 4.6, 4.6, 4.2], "900 K": [4.1, 4.1, 4.0, 3.8]}, "highest_power_factor_over_relaxation_time_1e10_W_per_m_K2_s": {"300 K": 15, "600 K": 19, "900 K": 19}, "doping_at_that_power_factor_per_cm3": {"300 K": 6e+20, "600 K": 9e+20, "900 K": 1e+21}, "seebeck_coefficient_at_that_power_factor_microvolt_per_K": {"300 K": 180, "600 K": 190, "900 K": 221}, "gap_of_these_bands_eV": 1.65}, "ground_state": {"method": "r²SCAN", "program": "dft", "energy_above_hull_meV_per_atom": 10, "magnetic_order": "none"}, "notes_on_the_results": {"notes": ["The bands have a gap of 1.65 eV, against a gap of 1.62 eV without spin–orbit coupling.", "Within 0.3 eV of their top, the valence bands have maxima at Γ (one valley), at the zone-boundary point k = (0.5, 0.5, −0.5) (2 valleys, 0.18 eV lower), at Γ (one valley, 0.23 eV lower) and at a point near k = (0.44, 0, −0.65) (2 valleys, 0.27 eV lower). Here k is in the reciprocal axes of the conventional cell. Valleys with a barrier of under 15 meV between them count as one.", "At 900 K and light doping, the undoped crystal's own electrons and holes shrink the second set's values, which then hang on the gap.", "The undoped values hang on the gap, and the coefficient above all on the assumption that electrons and holes have the same relaxation time. At 900 K they hold only for a perfect crystal, since a real one's defects can outnumber so few carriers. At 900 K the coefficient can be tens of μV/K off, since the sums count no state over 18 kT from the Fermi level. At 300 and 600 K the gap is too wide for the sums to give them.", "The highest power factor is sought among the dopings of 10¹⁷ to 10²¹ per cm³ that give the coefficient the carriers' own sign, and leave the Fermi level within 0.5 eV of the gap. At 900 K it is still rising at one of those limits."]}, "run_times": {"this_property": ["r²SCAN+SOC single point with band energies, 3 runs (16 atoms, 45 k-points): from 14 s (bands at 55 k-points) to 60 s (bands at 161 k-points) on 16 vCPUs, summing to 90 s.", "BoltzTraP2, band interpolation and Boltzmann transport (16 atoms, 15 bands, 224 irreducible k-points): 7 s on 4 vCPUs (AMD EPYC).", "BoltzTraP2, band interpolation and search for valleys (16 atoms, 15 bands, 224 irreducible k-points): 3 s on 4 vCPUs (AMD EPYC).", "Together these used 25 vCPU-minutes."]}}